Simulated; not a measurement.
{"formula": "Ag2MnSiSe4", "space_group": "Pmn2_1", "property": "lattice thermal conductivity", "of": {"temperature_K": 600}, "method": {"name": "the phonons' Boltzmann equation with three-phonon, four-phonon and isotope scattering but none by spins, and wave-like tunnelling between branches, on forces from r²SCAN+rVV10", "program": "The DFT code, phono3py 4.13 and FourPhonon 1.3, with our own scripts for the force constants", "known_error": "In our tests near 300 K, some in PBEsol, crystals that were too anharmonic for this method or had imaginary modes came out at 0.3 to 4 times the measured value."}, "notes": ["The crystal is taken as perfectly ordered, and any mixing of its elements on one kind of site, as in a solid solution, would usually lower the conductivity, and greatly if their masses differ widely.", "An element's sites are numbered in the order in which the structure lists them.", "Wavevectors q are in the reciprocal axes of the conventional cell.", "The remaining notes are on the crystal's structure and ground state.", "Without a U, the gap in r²SCAN+rVV10 of a compound with moments on an open d shell can be several times too narrow.", "r²SCAN+rVV10 can choose the wrong magnetic order, or give one to a crystal that really has none."], "caution": "Some of these results are doubtful; see the notes after them.", "structure": {"cell": {"a": 7.882, "b": 7.256, "c": 6.802}, "sites": [["Ag", "4b", 0.2633, 0.1854, 0], ["Mn", "2a", 0, 0.6453, 0.0345], ["Si", "2a", 0, 0.3249, 0.524], ["Se", "2a", 0, 0.3326, 0.1891], ["Se", "2a", 0, 0.61, 0.6617], ["Se", "4b", 0.2364, 0.1645, 0.6206]], "relaxed_in": "r²SCAN+rVV10", "starting_structure": "a calculated one from the Materials Project"}, "values": {"conductivity_W_per_m_K": null}, "ground_state": {"method": "r²SCAN+rVV10", "program": "dft", "energy_above_hull_meV_per_atom": 25, "magnetic_order": "antiferromagnetic"}, "notes_on_the_results": {"notes": ["The conductivity isn't settled, since in displacements as large as thermal motion's at 600 K the cubic forces are 30.9% of the harmonic ones, and we trust force constants of the lattice at rest only up to 30%. The fitted force constants give no imaginary phonon.", "Its phonons' widths are on average 16.4% of their frequencies, counting none as over 100%, where we trust this perturbation theory only up to 8%. Without four-phonon scattering, whose calculated rates are unsure once they are so high, the mean width would be 9.4%. The solution itself came to 0.36 W/(m K), as a mean over directions. That and the figures below may be far off, and count as no values. In our tests, crystals that were too anharmonic mostly came out at 0.4 to 0.9 times their measured conductivities, but CuI at 4 times. The force constants were fitted to the forces in 46 randomly displaced supercells, with Born charges found by perturbation theory with PBEsol+U, on the crystal as relaxed in that, with a U of 3.9 eV on Mn.", "By direction, the solution came to 0.40 W/(m K) along a, 0.31 along b and 0.37 along c.", "The forces are those of the antiferromagnetic state that was calculated, at 0 K. Its spins then have less symmetry than the crystal, so the fit averages the force constants over their domains, and misses the harmonic forces by 0.4%. Heat that the spins carry is left out, and so is their scattering of phonons. That scattering would lower the lattice's part, above all where the spins are disordered. In our test at 300 K, MnF₂, MnO and MnTe, and NiO and Fe₂O₃ with a U, came out at 0.7 to 1.4 times their measured conductivities, but Cr₂O₃ at 3.4 times.", "The heat capacity is 1.67 MJ/(m³ K). In displacements as large as classical thermal motion's, the cubic forces are 31% of the harmonic ones. The strongest bonds set that figure, which says little of a loosely held atom. Over all the modes, most of which carry little heat, the phonons' widths are on average 16.4% of their frequencies, and would be 9.4% without four-phonon scattering. Four-phonon collisions make 40% of the scattering of those that carry the heat.", "Half of the heat is carried by phonons below 23 cm⁻¹, and nine tenths below 121, in a spectrum that reaches 435 and whose widest gap runs from 242 to 386. Half is carried by free paths of over 2.6 nm, in modes that hold 0.58% of the heat capacity. Half is carried by phonons that are faster than 1.3 km/s, and half by those that live longer than 2.6 ps. These medians follow whichever modes still carry the heat, so more scattering can raise them.", "By frequency, in steps of 20 cm⁻¹ from zero, the shares of the heat are 44, 19, 11, 5, 7, 2, 2, 2, 1 and 0%, with 5% above 200. By branch, counted from the lowest at each wavevector, the first 6 carry 21, 28, 8, 2, 1 and 1%, and the other 42 together 39%.", "These are the 8 modes with the largest shares of the heat on this mesh of 441 wavevectors, each with its number of equivalent wavevectors, its frequency, speed and lifetime, and their joint share: branch 2 at q = (0, 0, 1/9), ×2, 7 cm⁻¹, 1.3 km/s, 39 ps, 4.0%; branch 2 at q = (1/7, 0, 0), ×2, 9 cm⁻¹, 1.4 km/s, 26 ps, 4.0%; branch 2 at q = (0, 1/7, 1/9), ×4, 14 cm⁻¹, 1.7 km/s, 11 ps, 3.9%; branch 3 at q = (0, 1/7, 0), ×2, 24 cm⁻¹, 3.2 km/s, 4.5 ps, 3.7%; branch 2 at q = (0, 1/7, 0), ×2, 10 cm⁻¹, 1.5 km/s, 20 ps, 3.7%; branch 1 at q = (1/7, 0, 0), ×2, 8 cm⁻¹, 1.5 km/s, 21 ps, 3.2%; branch 1 at q = (1/7, 0, 1/9), ×4, 11 cm⁻¹, 1.4 km/s, 13 ps, 3.0%; branch 2 at q = (1/7, 1/7, 0), ×4, 14 cm⁻¹, 1.3 km/s, 13 ps, 2.9%. The modes nearest Γ also stand for the longer waves that the mesh misses, so their shares, and those of the lowest frequencies, depend on the mesh. The four-phonon rates are sampled at random, so the lifetime and share of a mode that is scattered mostly that way can be far off.", "It would be 30% higher without four-phonon scattering, the same with one isotope of each element, and the same by relaxation times, which treat every collision as resisting the flow. Tunnelling between modes gives 65% of it, or 0.23 W/(m K), which is left out of the shares of the heat above. Our own correction for the longest sound waves, which phono3py's mesh samples poorly, gives 6% of the conductivity. In grains of 100 nm, whose walls scatter every phonon, it is 0.35 W/(m K), or 97% as much. That includes 0.23 W/(m K) of tunnelling, which was calculated again with the walls' scattering added to the modes' widths. Of the heat in those grains, tunnelling aside, half is carried below 25 cm⁻¹ and nine tenths below 131, and the lowest three branches carry 52%. With tunnelling, the conductivity within such a grain is 0.38 W/(m K) along a, 0.30 along b and 0.35 along c. Tunnelling isn't calculated again for the mean values without four-phonon scattering and with one isotope of each element, but is held at 0.23 W/(m K).", "By the fitted force constants, the lowest optical mode at Γ is 24 cm⁻¹, moving the atoms mostly along a, with 70% of its kinetic energy on Ag and 30% on Se (14% on Se1 and 12% on Se2); and the lowest mode of the waves that double the cell, at q = (0, 1/2, 0), is 20 cm⁻¹, moving the atoms mostly along a, with 48% of its kinetic energy on Ag and 43% on Se (18% on Se3 and 14% on Se2). Under 40 cm⁻¹ the fit can be off by tens of cm⁻¹, and can hide a weak instability. A mode can be low because its atoms are heavy, so these shares needn't show which atom is held most loosely.", "At 600 K its phonons are strongly damped. Heat then also shifts their frequencies, which is left out, and can change the value by a third or more.", "A separate calculation of its harmonic spectrum, by frozen waves, found no imaginary mode at its own wavevectors."]}, "run_times": {"this_property": ["Drawing of randomly displaced supercells: 2 s on 4 vCPUs (Intel Xeon).", "r²SCAN+rVV10 single point, 50 runs (spin-polarised): from 51 s (96 atoms, 4 k-points) to 5.0 min (160 atoms, 2×2×2 k-mesh) on 16 vCPUs (AMD EPYC), summing to 97 min.", "PBEsol+U single point (32 atoms, 16 k-points, spin-polarised): 51 s on 4 vCPUs (AMD EPYC).", "PBEsol+U single point, 2 runs (32 atoms, spin-polarised): 42 s (54 k-points) and 53 s (64 k-points) on 16 vCPUs (AMD EPYC).", "PBEsol+U relaxation (32 atoms, 32 k-points, spin-polarised, 5 steps): 87 s on 16 vCPUs (AMD EPYC).", "PBEsol+U single point with band energies, 3 runs (32 atoms, 54 k-points, spin-polarised): from 36 s (bands at 6 k-points) to 2.5 min (bands at 88 k-points) on 16 vCPUs (AMD EPYC), summing to 3.8 min.", "PBEsol+U DFPT permittivity and Born charges with their ground state (32 atoms, 32 k-points, further k-points of its own for the field's response, spin-polarised): 12 min on 16 vCPUs (AMD EPYC).", "phono3py and FourPhonon, phonon Boltzmann transport with three-phonon scattering and randomly sampled four-phonon processes, after a fit of force constants to given forces (16 atoms, 441 three-phonon q-points): 2.7 min on 16 vCPUs (AMD EPYC).", "Together these used 32 vCPU-hours."]}}